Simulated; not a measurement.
{"formula": "MgZnSe2", "space_group": "P-4m2", "property": "point defect", "of": {"defect": "Zn vacancy"}, "method": {"name": "r²SCAN+rVV10 supercell at one k-point, searched from several starting structures in PBEsol, corrected for its size, and set against HSE06's band edges, with the energies of the states that are stable or nearly so from a larger supercell of 96 atoms", "program": "VASP 6.6.1, with our DFT code for the band edges and the permittivity, and pydefect 0.10.1 for the correction", "known_error": "This sort of defect wasn't checked systematically, but donors' levels deeper than 0.1 eV were 0.4 eV from measured ones on average, and anion vacancies' 0.6 eV, and localised holes were up to 0.8 eV too deep; formation energies were 0.5 eV off for Schottky and Frenkel pairs, nearly all in halides, and a like calculation of neutral oxygen vacancies was 0.8 eV off; those tests had no larger supercell."}, "notes": ["Charges from +4 to −2 were calculated, in a supercell of 48 atoms whose images lie 10.8 Å apart. There, at one mean-value k-point, away from Γ, VASP relaxed 41 defect structures with PBEsol, and then, with r²SCAN+rVV10, the best at each charge that the defect held. A relaxation stops, often at its first step in the second functional, once it is predicted to gain under 4 meV more in the first or 8 meV in the second, and that gain is counted. One that runs out of steps may have up to 50 meV left. The size correction (after Kumagai and Oba) uses a static permittivity of 7.8 to 8.1 by axis.", "The remaining notes are on the crystal's structure and ground state.", "The gap in r²SCAN+rVV10 is typically 20 to 30% too narrow, by our tests."], "caution": "Some of these results are doubtful; see the notes after them.", "values": {"host_band_gap_eV": 2.94, "stable_charges": null, "transition_levels": [{"charges": "0/-1", "above_valence_band_eV": null, "below_conduction_band_eV": null}, {"charges": "-1/-2", "above_valence_band_eV": 1.48, "below_conduction_band_eV": 1.46, "kind": "hole localised at the defect"}], "formation_energy_with_fermi_level_at_valence_band_top_eV": {"+2": 1.47, "0": null, "-1": 3.09, "-2": 4.57}, "formation_energy_with_fermi_level_in_mid_gap_eV": 1.62, "growth_for_these_energies": {"favours_the_defect": "most", "chemical_potentials_from_elements_at_0_K_eV": {"Zn": -1.59}, "in_equilibrium_with": ["the phases into which the crystal would decompose, in its place", "solid MgSe from the Materials Project", "solid ZnSe from the Materials Project", "solid MgSe₂ from the Materials Project"]}, "opposite_growth": {"chemical_potentials_from_elements_at_0_K_eV": {"Zn": 0.0}, "in_equilibrium_with": ["the phases into which the crystal would decompose, in its place", "elemental Zn"], "adds_to_formation_energy_eV": 1.59}, "unpaired_electrons": {"-1": 1, "-2": 0}, "capture_of_a_carrier": {"charge_before": -1, "captures": "electron", "zero_phonon_line_eV": 1.46, "relaxation_energy_eV": 0.48, "mean_phonon_energy_meV": 26, "huang_rhys_factor": 18.2, "classical_barrier_to_nonradiative_capture_eV": 0.5, "emission_peak_if_radiative_eV": 0.98, "emission_width_at_300_K_eV": 0.39}}, "structure": {"cell": {"a": 4.08, "c": 5.817}, "sites": [["Mg", "1a", 0, 0, 0], ["Zn", "1c", 0.5, 0.5, 0.5], ["Se", "2g", 0, 0.5, 0.2629]], "relaxed_in": "r²SCAN+rVV10", "starting_structure": "an ordered model of a disordered alloy, made by putting other elements into a structure from the Materials Project or the Crystallography Open Database and relaxing it with the learned potential PET-OMat"}, "ground_state": {"method": "r²SCAN+rVV10", "program": "our DFT code", "energy_above_hull_meV_per_atom": 30, "magnetic_order": "none"}, "notes_on_the_results": {"notes": ["Aligned by the mean electrostatic potential, HSE06's valence-band top lies 0.34 eV below r²SCAN+rVV10's, and its conduction-band bottom 0.18 eV above r²SCAN+rVV10's, whose gap is 2.42 eV with the supercell's settings. Unless it is said below, a deep level stays put while those edges move, so its depth changes by that edge's shift.", "With r²SCAN+rVV10, VASP also relaxed the states that are stable or nearly so in a larger supercell, of 96 atoms whose images lie 14.2 Å apart, and corrected them likewise. That changed their energies by −0.08 eV at +3, +0.06 eV at +2, −0.02 eV at −1, +0.08 eV at −1 with the hole trapped, +0.03 eV at −1 with the hole trapped in another way and −0.05 eV at −2. The results include those changes, while the structures, the relaxation that follows a capture and any other state's energy are the first cell's. Counting from the valence-band top, the first cell alone gave (+2/−1) unsettled at 0.53 eV; (−1/−2) at 1.61 eV. A still larger cell might move (−1/−2) by up to as much again, either way.", "The level (0/−1) isn't given: a further hole may well be held like the one before it, but this method can't show how deeply. At the level (−1/−2) the hole is localised on a single Se (one with 2 Mg and 1 Zn neighbours). Its energy is taken from the orbital that it empties, in the distorted cell with that orbital filled, since r²SCAN would spread it out, and moves with the valence-band top from r²SCAN to HSE06.", "At a charge of −2, its 4 nearest Se (at first 2.46 Å away) move about 0.05 Å inwards. At a charge of +2, one Se atom nearby moves 3.1 Å, into the empty site, and then has 3 Se at 2.49 to 2.62 Å. At a charge of −1 the defect has the localised hole. 69% of its orbital is on one Se. The Se's bond to Zn, of 2.38 Å, lengthens by 0.10 Å, and its 2 bonds to Mg, of 2.48 Å, lengthen by 0.09 Å. The Se moves 0.32 Å relative to those neighbours.", "These energies put the crystal 30 meV per atom above its competing phases of other formulas, which is within the functional's error, so it is taken as level with them, which narrows the chemical potentials' range or fixes them.", "At a charge of −1 the defect can capture an electron from the conduction-band bottom, which frees 1.46 eV. The atoms then move, by 4.1 amu^½ Å in mass-weighted distance, and give 0.48 eV to phonons, so the emission peaks at 0.98 eV. Of that relaxation, 0.14 eV is the correction for the cell's size, mostly for the ions' polarisation beyond it. The motion and its forces are only those within the cell. By the forces that set off that motion, the phonons' mean energy is 26 meV, and so the Huang–Rhys factor is 18. That makes the band 0.26 eV wide at half its height in the cold, and 0.39 eV at 300 K. The two states' parabolas cross 0.50 eV up, which is the classical barrier to capture without light. Any error in HSE06's gap passes into these energies. Stiff modes rule the phonons' mean energy, so the Huang–Rhys factor is a lower bound. In our tests in GaN, this method's emission peaks were 0.15 to 0.9 eV too low.", "At a charge of 0 at least one starting structure didn't settle, or rearranged the whole cell, and is left out. At a charge of 0 or above, the vacancy's holes can bond the anions around it in many ways. So further starting structures brought those anions together, or moved one towards the empty site. The most promising new structures, if any, were also relaxed in r²SCAN+rVV10, and count where it finds them clearly lower. A still lower one isn't ruled out.", "These further numbers aren't settled. A state at a charge of 0 isn't counted, since this method can't put a further, loosely held hole on the same footing as the trapped first one. If it is counted, then by r²SCAN+rVV10's own states, at +4, +3, +2, +1, 0, −1 and −2, without the trapped one, (+2/0) lies 0.60 eV above the valence-band top, and (0/−1) lies 0.67 eV above the valence-band top.", "Whether a charge more positive than 0 is stable isn't known, since that turns on an energy that this method can't give.", "These numbers aren't settled, and are only for information. The charges that came out stable are +2, −1 and −2. With the Fermi level at the valence-band top, the formation energy came out at 2.62 eV at a charge of +4, 1.67 eV at +3 and 2.93 eV or less at 0. A bound isn't a run's energy, but that of the next charge with a weakly bound carrier added. Counted from the valence-band top, the runs put the level (+2/−1) at 0.54 eV.", "With the Fermi level less than 0.66 eV below the conduction-band bottom its energy is below zero, so it would form until it had pushed the Fermi level back.", "At a charge of +2 it has in effect become Se on Zn's site beside a vacancy of Se. No barrier to that change was calculated, so a plain vacancy may persist, with other levels. Only the nearest neighbours are listed, so longer bonds may be left out. HSE06 often makes so wide a gap too narrow, by a few tenths of an eV or, in the widest, by over 2 eV, so levels may lie further from one edge or both than is given, and one just inside the true gap may be missed. The edges' error also passes into the formation energies of charged states, and of those with a shallow or localised carrier.", "The remaining notes are on the crystal's structure and ground state.", "Another structure of this formula, one from Alexandria in space group Pna2_1, lies 6 meV per atom below the crystal."]}, "run_times": {"this_property": ["Our DFT code, r²SCAN single point, 2 runs (4 atoms): 5 s (96 k-points) and 6 s (392 k-points) on 4 vCPUs (AMD EPYC).", "Our DFT code, r²SCAN single point with band energies, 3 runs (4 atoms): from 4 s (96 k-points, bands at 3 k-points) to 8 s (96 k-points, bands at 78 k-points) on 4 vCPUs (AMD EPYC), summing to 17 s.", "Our DFT code, HSE06 single point with band energies (4 atoms, 108 k-points, bands at 1 k-point): 15 s on 16 vCPUs (AMD EPYC).", "Our DFT code, r²SCAN DFPT Γ-point phonons, permittivity and Born charges with their ground state (4 atoms, 150 k-points, further k-points of its own for the field's response): 31 s on 4 vCPUs (AMD EPYC).", "pydefect, finite-size charge corrections, 55 runs: 2 to 4 s each on 4 vCPUs, summing to 2.1 min.", "Its runs, timed or not, include those on the perfect crystal, and any on an element, but not those behind its hull of competing phases."]}}